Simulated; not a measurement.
{"formula": "Mn(C7H6O2N)2·2H2O", "space_group": "P2_1/c", "property": "a calculation that gave no result", "of": {"calculation": "magnetocrystalline anisotropy", "settings": {"functional": "r2SCAN", "self-consistent": false}}, "method": {"name": "magnetocrystalline anisotropy, for the crystal as relaxed in r²SCAN+rVV10", "program": "dft"}, "notes": ["The remaining notes are on the crystal's structure and ground state.", "Without a U, the gap in r²SCAN+rVV10 of a compound with moments on an open d shell can be several times too narrow.", "r²SCAN+rVV10 can choose the wrong magnetic order, or give one to a crystal that really has none."], "caution": "The crystal's structure or ground state is in some doubt; see the notes after the results.", "structure": {"cell": {"a": 9.193, "b": 8.49, "c": 11.114, "beta": 124.5}, "sites": [["N", "4e", 0.2694, 0.0688, 0.0575], ["H", "4e", 0.0209, 0.1588, 0.2055], ["H", "4e", 0.0903, -0.0085, 0.2908], ["H", "4e", 0.1751, 0.0469, 0.6357], ["H", "4e", 0.1668, 0.1742, 0.8582], ["H", "4e", 0.2714, 0.7039, 0.3365], ["H", "4e", 0.3025, 0.0409, 0.563], ["H", "4e", 0.394, 0.5319, 0.7613], ["H", "4e", 0.4567, 0.2295, 0.4194], ["Mn", "2a", 0, 0, 0], ["C", "4e", 0.1428, 0.664, 0.0215], ["C", "4e", 0.2599, 0.5289, 0.1201], ["C", "4e", 0.287, 0.151, 0.964], ["C", "4e", 0.4, 0.666, 0.3657], ["C", "4e", 0.4161, 0.5791, 0.267], ["C", "4e", 0.4149, 0.0349, 0.1891], ["C", "4e", 0.4496, 0.2034, -0.0011], ["O", "4e", 0.0909, 0.0642, 0.2217], ["O", "4e", 0.093, 0.6622, 0.8897], ["O", "4e", 0.0995, 0.733, 0.5769]], "relaxed_in": "r²SCAN+rVV10", "starting_structure": "a measured one from the Crystallography Open Database"}, "ground_state": {"method": "r²SCAN+rVV10", "program": "dft", "energy_above_hull_meV_per_atom": 150, "magnetic_order": "ferromagnetic", "kind_of_order_is_decided_in_this_method": false}, "notes_on_the_results": {"notes": ["The anisotropy is not settled, since second variation comes out unstable, and self-consistent runs alone aren't made for an order of so low a symmetry. The finest k-mesh has 18 points, with a smearing of 0.05 eV. An unstable response may be the method's fault, or the calculated collinear order may be no minimum.", "The remaining notes are on the crystal's structure and ground state.", "The magnetic order is undecided, since the lowest states are too close to rank with confidence."]}, "run_times": {"this_calculation": ["r²SCAN single point with force-theorem magnetic anisotropy, stopped by an error, 3 runs (78 atoms, 18 k-points, spin-polarised): 97 s to 3.4 min each on 16 vCPUs (AMD EPYC), summing to 6.8 min.", "r²SCAN single point (78 atoms, 18 k-points, spin-polarised): 43 s on 16 vCPUs (AMD EPYC).", "pymatgen, Ewald sums of magnetic dipoles: 1 s on 4 vCPUs (AMD EPYC).", "Together these used 2.0 vCPU-hours."]}}